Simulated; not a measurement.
{"formula": "Cu2MgO4", "space_group": "I4_1/a", "property": "point defect", "of": {"defect": "Li on Mg's site"}, "method": {"name": "r²SCAN supercell at one k-point, searched from several starting structures in PBEsol, relaxed in VASP, given its energies by single points in our DFT code, corrected for its size, and set against HSE06's band edges", "program": "VASP 6.6.1 for the supercells' structures, with our DFT code for their energies, our DFT code for the band edges and the permittivity, and pydefect 0.10.1 for the correction", "known_error": "Twenty-four acceptors' levels were 0.26 eV from measured ones on average, and mostly too deep; formation energies were 0.5 eV off for Schottky and Frenkel pairs, nearly all in halides, and a like calculation of neutral oxygen vacancies was 0.8 eV off. All those tests but the oxygen vacancies' had VASP's energies for the supercells, and not our DFT code's. The cells weren't relaxed again in our DFT code, which would usually change the energies only slightly."}, "notes": ["Charges from +3 to −1 were calculated, in a supercell of 84 atoms whose images lie 9.7 Å apart. There, at one mean-value k-point, away from Γ, VASP relaxed 16 defect structures with PBEsol, and then, with r²SCAN, the best at each charge that the defect held. A relaxation stops, often at its first step in the second functional, once it is predicted to gain under 4 meV more in the first or 8 meV in the second, and that gain is counted. One that runs out of steps may have up to 50 meV left. The size correction (after Kumagai and Oba) uses a static permittivity of 11 to 24 by axis.", "This Li has no valence electron left to give once the defect's charge is −1, so at +1 the further holes are on the host's atoms. Only the nearest neighbours are listed, so longer bonds may be left out.", "The remaining notes are on the crystal's structure and ground state.", "In our tests on oxides and fluorides of Cu or Ag that is beyond divalent, the gap in r²SCAN was typically 45 to 65% narrower than HSE06's, which may itself be too wide."], "caution": "Some of these results are doubtful; see the notes after them.", "values": {"host_band_gap_eV": 2.12, "stable_charges": [1, -1], "transition_levels": [{"charges": "+1/-1", "above_valence_band_eV": 0.76, "below_conduction_band_eV": 1.36}], "formation_energy_with_fermi_level_at_valence_band_top_eV": {"+1": 1.22, "-1": 2.74}, "formation_energy_with_fermi_level_in_mid_gap_eV": 1.68, "growth_for_these_energies": {"chemical_potentials_from_elements_at_0_K_eV": {"Li": -3.56, "Mg": -5.95}, "in_equilibrium_with": ["the phases into which the crystal would decompose, in its place", "solid Cu₃O₄ (structure by analogy)", "solid MgO from the Materials Project", "solid LiCuO₂ from OQMD"]}}, "structure": {"origin_choice": 2, "cell": {"a": 5.368, "c": 9.313}, "sites": [["Cu", "8c", 0, 0, 0], ["Mg", "4b", 0, 0.25, 0.625], ["O", "16f", 0.1569, 0.0468, 0.8272]], "relaxed_in": "r²SCAN", "starting_structure": "a calculated one from the Materials Project"}, "ground_state": {"method": "r²SCAN", "program": "our DFT code", "energy_above_hull_meV_per_atom": 12, "magnetic_order": "none"}, "notes_on_the_results": {"notes": ["Aligned by the mean electrostatic potential, HSE06's valence-band top lies 0.93 eV below r²SCAN's, and its conduction-band bottom 0.33 eV above r²SCAN's, whose gap is 0.86 eV with the supercell's settings. Unless it is said below, a deep level stays put while those edges move, so its depth changes by that edge's shift.", "The formation energies and levels are from single points in our DFT code with r²SCAN, at the same k-point, on the structures that VASP relaxed: the perfect cell's and the defect's at charges of +3, +2, +1, 0 and −1, and also as the trapped hole distorts it. The elements' energies are our DFT code's too, as the chemical potentials are. The structures, the spins, the orbitals that decide which states count and the relaxation that follows a capture are VASP's. So are r²SCAN's own gap and band edges above.", "The level (+1/−1) takes more than one electron at once (negative U), and there the charge 0 lies 0.26 eV higher with its hole self-trapped (and its self-interaction taken out).", "At a charge of −1, it has 8 O at 2.25 to 2.38 Å, where Mg had 8 O at 2.19 to 2.33 Å. At a charge of +1, it has 6 O at 1.98 to 2.32 Å, where Mg had 8 O at 2.19 to 2.33 Å (of which 2 O are now 2.49 to 2.71 Å away), and lies 0.4 Å off the site, and one O atom has moved 0.8 Å off its site, and two O have formed a bond of 1.50 Å.", "By these energies the crystal can't form from O₂ at 1000 K and 1 bar (−1.10 eV for O), so, of the growths that its competing phases allow, the one that needs the least of that gas is taken, whether or not it is the best. These energies put the crystal 10 meV per atom above its competing phases of other formulas, which is within the functional's error, so it is taken as level with them, which narrows the chemical potentials' range or fixes them.", "The following capture's numbers are only for information, and aren't settled, since one of its two states is never stable. At a charge of 0 the defect can capture an electron from the conduction-band bottom, which frees 1.62 eV. The atoms then move, by 1.1 amu^½ Å in mass-weighted distance, and give 0.20 eV to phonons, so the emission peaks at 1.42 eV. Of that relaxation, 0.08 eV is the correction for the cell's size, mostly for the ions' polarisation beyond it. The motion and its forces are only those within the cell. By the forces that set off that motion, the phonons' mean energy is 42 meV, and so the Huang–Rhys factor is 4.9. That makes the band 0.22 eV wide at half its height in the cold, and 0.27 eV at 300 K. The two states' parabolas cross 2.5 eV up, which is the classical barrier to capture without light. Any error in HSE06's gap passes into these energies. This capture is at the level (0/−1), 0.50 eV above the valence-band top and 1.62 eV below the conduction-band bottom. That isn't among the levels above, since the state at a charge of 0 misses being stable by 0.26 eV where it comes nearest. In that state the hole traps itself. 34% of its orbital is on one O, with 9% on another O and 9% on one Cu nearby. The first O's 2 bonds to Cu, of 1.82 Å, shorten by 0.01 Å, its bond to Li, of 2.25 Å, lengthens by 0.19 Å, and its bond to Mg, of 2.28 Å, lengthens by 0.20 Å.", "With the Fermi level at the valence-band top, the formation energy is 2.25 eV at a charge of 0. By these runs that charge is never stable.", "The remaining notes are on the crystal's structure and ground state.", "The crystal's relaxation moved far from the starting structure."]}, "run_times": {"this_property": ["Our DFT code, r²SCAN single point, 8 runs: from 6 s (14 atoms, 75 k-points) to 49 s (84 atoms, 1 k-point, spin-polarised, charged cell) on 4 vCPUs, summing to 3.4 min.", "Our DFT code, HSE06 single point with band energies (14 atoms, 5×5×5 k-mesh, bands at 1 k-point): 52 s on 16 vCPUs (AMD EPYC).", "Our DFT code, r²SCAN single point with band energies, 2 runs (14 atoms, 128 k-points): 8 s (bands at 16 k-points) and 9 s (bands at 4 k-points) on 4 vCPUs.", "Our DFT code, r²SCAN DFPT Γ-point phonons, permittivity and Born charges with their ground state (14 atoms, 6×6×6 k-mesh, further k-points of its own for the field's response): 41 s on 16 vCPUs (AMD EPYC).", "pydefect, finite-size charge corrections, 25 runs: 2 to 4 s each on 4 vCPUs, summing to 76 s.", "Its runs, timed or not, include those on the perfect crystal, and any on an element, but not those behind its hull of competing phases."]}}